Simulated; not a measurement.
{"series": "Core levels of the products of the adsorption of the metal carbonyls on bare Ir(111)", "what_changes": "the metal", "about": "These values are gathered from the members' own records, and the series may have further members that aren't given here. A pair of members is compared in the methods that have both. The methods disagree on it if two put it in opposite orders, each by more than any stated margin, and it's otherwise too close to tell if one is within that margin. Signs are counted likewise. A percentage is null where the mean size is within the margin. Agreement between methods doesn't show that they're right.", "quantities": [{"quantity": "shift of the named atom's line from the free molecule's, in eV", "methods_and_checks": ["Plane-wave PAW DFT in VASP 6.6.1, as the difference of total energies with and without a core hole, corrected on a surface for the hole's periodic images. Each functional takes the same structure, which r²SCAN+rVV10 in our DFT code relaxed, mostly from a learned potential's proposal. Each element's binding energies are tied to one measured line, so the functionals' agreement on their size shows little, and it's their changes between members that test them. The runs have a frozen core, and on our test molecules r²SCAN's 2p shifts of Al, Si, P and S were on average 6 to 7% larger than all-electron PySCF's, by up to 0.6 eV, and some metals' were off by as large a share or more. A small shift whose initial- and final-state parts nearly cancel can be off by a larger one. A member with unlike atoms of an element gives the sort that its note names. Unless the quantity names an element, that atom can be of another element from one member to the next, as the one that binds comes first. Outside metals each face has its own zero, its vacuum level, so a change of binding energy between faces includes that of their potentials, and spectra wouldn't show it as it stands. Members can differ in their site and coverage, and their own records have the known errors."], "members": [{"member": "Cr(CO)6", "note": "2p3/2 of Cr in C4CrO4, bonded to 4 C, and to 3 Ir of the surface; counted from free Cr(CO)6's Cr bonded to 6 C; its sort is unchecked against measurements", "r²SCAN": -2.32, "RPBE": -2.4, "PBEsol": -2.25}, {"member": "Mo(CO)6", "note": "", "r²SCAN": -1.76, "RPBE": -1.82, "PBEsol": -1.66}], "agreement": {"margin": 0.1, "all methods": {"on_each_member's_sign": {"agree": 2, "disagree": 0}, "on_each_pair's_order": {"agree": 1, "disagree": 0}}, "RPBE against r²SCAN": {"on_each_member's_sign": {"agree": 2, "disagree": 0}, "on_each_pair's_order": {"agree": 1, "disagree": 0}, "mean_difference": -0.07, "mean_absolute_difference_as_percent_of_the_mean_size": 3.4, "mean_absolute_difference_in_changes_between_members_as_percent_of_their_mean_size": 3.6}, "PBEsol against r²SCAN": {"on_each_member's_sign": {"agree": 2, "disagree": 0}, "on_each_pair's_order": {"agree": 1, "disagree": 0}, "mean_difference": 0.085, "mean_absolute_difference_as_percent_of_the_mean_size": 4.2, "mean_absolute_difference_in_changes_between_members_as_percent_of_their_mean_size": 5.4}}}, {"quantity": "C 1s binding energy from the Fermi level, in eV", "methods_and_checks": ["Plane-wave PAW DFT in VASP 6.6.1, as the difference of total energies with and without a core hole, corrected on a surface for the hole's periodic images. Each functional takes the same structure, which r²SCAN+rVV10 in our DFT code relaxed, mostly from a learned potential's proposal. Each element's binding energies are tied to one measured line, so the functionals' agreement on their size shows little, and it's their changes between members that test them. The runs have a frozen core, and on our test molecules r²SCAN's 2p shifts of Al, Si, P and S were on average 6 to 7% larger than all-electron PySCF's, by up to 0.6 eV, and some metals' were off by as large a share or more. A small shift whose initial- and final-state parts nearly cancel can be off by a larger one. A member with unlike atoms of an element gives the sort that its note names. Unless the quantity names an element, that atom can be of another element from one member to the next, as the one that binds comes first. Outside metals each face has its own zero, its vacuum level, so a change of binding energy between faces includes that of their potentials, and spectra wouldn't show it as it stands. Members can differ in their site and coverage, and their own records have the known errors."], "members": [{"member": "Cr(CO)6", "note": "1s of C in CO, bonded to O, and to Ir of the surface; its sort is unchecked against measurements", "r²SCAN": 286.14, "RPBE": 285.96, "PBEsol": 286.15}, {"member": "Mo(CO)6", "note": "1s of C in CO, bonded to O, and to Ir of the surface; its sort is unchecked against measurements", "r²SCAN": 286.11, "RPBE": 285.93, "PBEsol": 286.13}, {"member": "W(CO)6", "note": "1s of C in CO, bonded to O, and to Ir of the surface; its sort is unchecked against measurements", "r²SCAN": 286.12, "RPBE": 285.93}], "agreement": {"margin": 0.1, "all methods": {"on_each_member's_sign": {"agree": 3, "disagree": 0}, "on_each_pair's_order": {"agree": 0, "disagree": 0, "too_close_to_tell": 3}}, "RPBE against r²SCAN": {"on_each_member's_sign": {"agree": 3, "disagree": 0}, "on_each_pair's_order": {"agree": 0, "disagree": 0, "too_close_to_tell": 3}, "mean_difference": -0.183, "mean_absolute_difference_as_percent_of_the_mean_size": 0.1, "mean_absolute_difference_in_changes_between_members_as_percent_of_their_mean_size": null}, "PBEsol against r²SCAN": {"on_each_member's_sign": {"agree": 2, "disagree": 0}, "on_each_pair's_order": {"agree": 0, "disagree": 0, "too_close_to_tell": 1}, "mean_difference": 0.015, "mean_absolute_difference_as_percent_of_the_mean_size": 0.0, "mean_absolute_difference_in_changes_between_members_as_percent_of_their_mean_size": null}}}, {"quantity": "O 1s binding energy from the Fermi level, in eV", "methods_and_checks": ["Plane-wave PAW DFT in VASP 6.6.1, as the difference of total energies with and without a core hole, corrected on a surface for the hole's periodic images. Each functional takes the same structure, which r²SCAN+rVV10 in our DFT code relaxed, mostly from a learned potential's proposal. Each element's binding energies are tied to one measured line, so the functionals' agreement on their size shows little, and it's their changes between members that test them. The runs have a frozen core, and on our test molecules r²SCAN's 2p shifts of Al, Si, P and S were on average 6 to 7% larger than all-electron PySCF's, by up to 0.6 eV, and some metals' were off by as large a share or more. A small shift whose initial- and final-state parts nearly cancel can be off by a larger one. A member with unlike atoms of an element gives the sort that its note names. Unless the quantity names an element, that atom can be of another element from one member to the next, as the one that binds comes first. Outside metals each face has its own zero, its vacuum level, so a change of binding energy between faces includes that of their potentials, and spectra wouldn't show it as it stands. Members can differ in their site and coverage, and their own records have the known errors."], "members": [{"member": "Cr(CO)6", "note": "1s of O in C4CrO4, bonded to C; the mean of 1 at 530.76 and 3 at 531.72 in r²SCAN; its sort is unchecked against measurements", "r²SCAN": 531.48, "RPBE": 531.44, "PBEsol": 531.52}, {"member": "Mo(CO)6", "note": "", "r²SCAN": 531.42, "RPBE": 531.39, "PBEsol": 531.47}, {"member": "W(CO)6", "note": "1s of O in C4O4W, bonded to C; the mean of 1 at 530.74 and 3 at 531.71 in r²SCAN; its sort is unchecked against measurements", "r²SCAN": 531.47, "RPBE": 531.44}], "agreement": {"margin": 0.1, "all methods": {"on_each_member's_sign": {"agree": 3, "disagree": 0}, "on_each_pair's_order": {"agree": 0, "disagree": 0, "too_close_to_tell": 3}}, "RPBE against r²SCAN": {"on_each_member's_sign": {"agree": 3, "disagree": 0}, "on_each_pair's_order": {"agree": 0, "disagree": 0, "too_close_to_tell": 3}, "mean_difference": -0.0333, "mean_absolute_difference_as_percent_of_the_mean_size": 0.0, "mean_absolute_difference_in_changes_between_members_as_percent_of_their_mean_size": null}, "PBEsol against r²SCAN": {"on_each_member's_sign": {"agree": 2, "disagree": 0}, "on_each_pair's_order": {"agree": 0, "disagree": 0, "too_close_to_tell": 1}, "mean_difference": 0.045, "mean_absolute_difference_as_percent_of_the_mean_size": 0.0, "mean_absolute_difference_in_changes_between_members_as_percent_of_their_mean_size": null}}}, {"quantity": "shift from the substrate's own line, of a surface atom that the species has changed, in eV", "methods_and_checks": ["Plane-wave PAW DFT in VASP 6.6.1, as the difference of total energies with and without a core hole, corrected on a surface for the hole's periodic images. Each functional takes the same structure, which r²SCAN+rVV10 in our DFT code relaxed, mostly from a learned potential's proposal. Each element's binding energies are tied to one measured line, so the functionals' agreement on their size shows little, and it's their changes between members that test them. The runs have a frozen core, and on our test molecules r²SCAN's 2p shifts of Al, Si, P and S were on average 6 to 7% larger than all-electron PySCF's, by up to 0.6 eV, and some metals' were off by as large a share or more. A small shift whose initial- and final-state parts nearly cancel can be off by a larger one. A member with unlike atoms of an element gives the sort that its note names. Unless the quantity names an element, that atom can be of another element from one member to the next, as the one that binds comes first. Outside metals each face has its own zero, its vacuum level, so a change of binding energy between faces includes that of their potentials, and spectra wouldn't show it as it stands. Members can differ in their site and coverage, and their own records have the known errors."], "members": [{"member": "Cr(CO)6", "note": "4f7/2 of surface Ir bonded to 9 Ir, and to C of the species; its sort is unchecked against measurements", "r²SCAN": 0.29, "RPBE": 0.25, "PBEsol": 0.23}, {"member": "Mo(CO)6", "note": "4f7/2 of surface Ir bonded to 9 Ir, and to C of the species; its sort is unchecked against measurements", "r²SCAN": 0.23, "RPBE": 0.18, "PBEsol": 0.16}, {"member": "W(CO)6", "note": "4f7/2 of surface Ir bonded to 9 Ir, and to C of the species; its sort is unchecked against measurements", "r²SCAN": 0.2, "RPBE": 0.16}], "agreement": {"margin": 0.1, "all methods": {"on_each_member's_sign": {"agree": 3, "disagree": 0}, "on_each_pair's_order": {"agree": 0, "disagree": 0, "too_close_to_tell": 3}}, "RPBE against r²SCAN": {"on_each_member's_sign": {"agree": 3, "disagree": 0}, "on_each_pair's_order": {"agree": 0, "disagree": 0, "too_close_to_tell": 3}, "mean_difference": -0.0433, "mean_absolute_difference_as_percent_of_the_mean_size": 18.1, "mean_absolute_difference_in_changes_between_members_as_percent_of_their_mean_size": null}, "PBEsol against r²SCAN": {"on_each_member's_sign": {"agree": 2, "disagree": 0}, "on_each_pair's_order": {"agree": 0, "disagree": 0, "too_close_to_tell": 1}, "mean_difference": -0.065, "mean_absolute_difference_as_percent_of_the_mean_size": 25.0, "mean_absolute_difference_in_changes_between_members_as_percent_of_their_mean_size": null}}}]}